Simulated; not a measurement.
{"material": "amorphous Si₅₃Ba₃₁B₁₆ oxynitride with 38% N", "nominal_atomic_percent": {"B": 6.8, "Ba": 13.18, "N": 21.85, "O": 35.65, "Si": 22.53}, "how_its_cells_were_made": "The learned potential PET-MAD-S 1.6 cooled 6 melts of about 99 atoms (starting temperature 4100 to 4400 K) at 110 to 120 K/ps, with its pressure corrected to DFT's, to 45% of their starting temperature, and then to 300 K in a few ps. VASP, in r²SCAN+rVV10 without spin, then relaxed each glass's atoms and volume at 0 K. Springs kept the hot anions from pairing. So fast a quench leaves more disorder than a real glass has, and the composition may really crystallise or unmix.", "caution": "Some of these results are doubtful; see the notes after them.", "cell": "Number 5 of 6. One cell's values scatter about the glass's.", "atoms_in_the_cell": {"B": 7, "Ba": 13, "N": 21, "O": 34, "Si": 21}, "structure": {"method": "A learned potential's quench, last relaxed in r²SCAN+rVV10 by our DFT code.", "cubic_cell_side_angstrom": 11.418, "positions_angstrom": {"B": [[2.79, 6.41, 6.98], [6.52, 10.54, 3.7], [1.38, 5.32, 5.99], [0.25, 9.88, 6.38], [4.99, 9.84, 10.22], [3.89, 2.23, 5.43], [8.2, 8.35, 3.52]], "Ba": [[3.1, 4.89, 3.17], [3.27, 11.14, 7.51], [6.09, 1.93, 3.13], [4.37, 8.47, 1.74], [8.06, 8.48, 11.15], [6.22, 5.38, 5.15], [5.64, 8.97, 6.26], [9.97, 0.7, 5.17], [9.58, 7.51, 6.75], [11.15, 7.69, 2.96], [2.33, 11.0, 3.64], [10.83, 0.89, 9.0], [1.21, 5.93, 10.05]], "N": [[7.21, 2.37, 7.62], [10.11, 0.1, 2.39], [9.84, 5.35, 2.65], [3.68, 7.22, 7.65], [8.19, 4.77, 0.38], [5.87, 6.82, 9.54], [7.73, 11.05, 0.92], [8.71, 8.96, 2.47], [11.13, 2.84, 2.19], [7.69, 11.15, 3.79], [3.63, 6.82, 10.67], [2.13, 5.13, 7.38], [5.37, 4.43, 11.4], [10.61, 4.44, 11.4], [0.01, 2.76, 6.91], [2.87, 2.44, 6.59], [3.73, 2.05, 0.14], [2.16, 6.59, 5.64], [0.62, 10.51, 7.46], [9.17, 1.93, 0.24], [7.06, 4.65, 8.57]], "O": [[5.3, 2.51, 9.46], [1.58, 4.76, 1.16], [4.42, 9.16, 9.14], [8.81, 2.55, 2.88], [5.36, 10.07, 3.61], [6.12, 6.54, 0.85], [11.13, 9.36, 5.3], [2.26, 0.69, 10.11], [1.1, 1.44, 4.74], [11.32, 5.53, 6.21], [4.47, 3.31, 4.79], [7.85, 7.72, 4.56], [6.17, 11.17, 7.61], [9.23, 3.25, 9.4], [8.86, 0.23, 7.49], [6.46, 1.99, 0.34], [3.16, 9.22, 5.4], [9.18, 4.42, 7.01], [2.63, 3.32, 9.25], [10.16, 7.06, 0.55], [4.45, 7.1, 4.31], [5.66, 9.25, 11.17], [8.62, 6.93, 9.04], [1.47, 4.14, 5.08], [4.67, 4.07, 7.57], [10.04, 3.63, 4.77], [7.66, 0.64, 9.74], [0.98, 2.59, 11.18], [4.11, 0.97, 5.03], [7.01, 6.92, 7.04], [3.14, 10.83, 1.07], [6.34, 4.48, 2.6], [4.65, 11.2, 10.26], [2.23, 7.98, 3.23]], "Si": [[6.64, 4.94, 1.11], [7.17, 6.37, 8.56], [3.5, 0.31, 11.25], [8.31, 3.63, 8.12], [2.97, 7.77, 4.69], [9.87, 1.65, 1.85], [3.05, 3.75, 7.67], [2.39, 2.31, 10.49], [10.59, 4.04, 6.25], [9.2, 3.55, 11.03], [5.21, 2.77, 11.05], [4.29, 7.48, 9.16], [8.61, 10.7, 2.31], [9.96, 3.77, 3.15], [7.41, 0.64, 8.06], [1.31, 2.59, 5.81], [0.43, 3.68, 0.89], [9.69, 5.58, 0.97], [7.74, 0.93, 11.35], [5.14, 6.09, 10.92], [5.95, 3.4, 8.28]]}}, "density": {"method": "The volume that VASP's r²SCAN+rVV10 gave after the learned potential's quench.", "known_error": "It was 4% from the measured density (root mean square) in 45 oxide glasses and dense films.", "g_per_cm3": 3.67}, "thermal_conductivity": {"method": "Calculated by the harmonic theory of Allen and Feldman, in r²SCAN+rVV10 without spin, by our plane-wave PAW DFT code. That relaxed the cell's atoms again at its volume, to 0.003 eV/Å, and found its force constants by perturbation theory, at 500 eV and Γ. They were interpolated to 4×4×4 wavevectors, with the long-ranged forces of the Born charges. A mode's diffusivity sums its couplings to the others by the heat flux, and we gave that sum's delta function a Gaussian's standard deviation of 1.4 meV, which is four spacings of the lower half of the modes. The modes have Bose–Einstein statistics, and the structure is frozen at every temperature. Anharmonicity, the long free paths of sound waves, any electrons' heat and a film's interfaces are left out.", "known_error": "It usually reads low, and it failed its check on films. For about 55 bulk oxide glasses at room temperature, it gave a median 0.8 of the measured value, and 0.65 to 1.1 for eight in ten. About a quarter of those were measured as diffusivities, which we multiplied by our own heat capacities. For 19 oxide and nitride films the median was 0.8 too, but that range was 0.5 to 1.6, and it predicted the changes between one laboratory's films no better than assuming none. In–Zn and In–Ga–Zn oxides read 0.45 to 0.75, and no oxide of Hf or Zr could be checked. Other temperatures are nearly unchecked, and the cold values can be much lower still, as Si₃N₄'s was at 100 K.", "at_300_k_w_per_m_k": 0.5, "along_x_y_and_z_at_300_k_w_per_m_k": [0.539, 0.434, 0.527], "by_temperature_w_per_m_k": {"100 K": 0.287, "150 K": 0.372, "200 K": 0.428, "250 K": 0.469, "300 K": 0.5, "400 K": 0.542, "500 K": 0.568, "600 K": 0.585}}, "dielectric_response": {"method": "Perturbation theory in r²SCAN+rVV10 by our DFT code, on a shifted 2×2×2 mesh, with the ions' part from the harmonic modes at Γ. One soft mode can dominate that part in a cell.", "known_error": "These weren't themselves checked against measurements. In 356 oxide cells both constants were a median 2% above those of a method in VASP, whose static constant erred by about 25% against measured oxides. That one was 1.6 to 1.8 times too high for five of nine films with much La or Zr, and only 0.4 to 0.6 of the four highest measured constants, those of Nb₂O₅, SrTa₂O₆, LaLuO₃ and a bismuth borate.", "electronic_dielectric_constant": 3.04, "static_dielectric_constant": 9.42, "mean_born_charges_e": {"B": 1.72, "Ba": 2.67, "N": -2.12, "O": -1.9, "Si": 2.98}}, "notes_on_the_results": {"caution": ["In this cell, as last relaxed in r²SCAN+rVV10 by our DFT code, boron has only two neighbours within 2 Å at 3 of 7 sites. The learned potential's fast quench often leaves such atoms, which a real glass needn't have. In r²SCAN+rVV10, cells with them typically have a harmonic mode at 1,800 to 2,100 cm⁻¹, which cells without them lack."]}, "run_times": ["r²SCAN+rVV10 relaxation, perturbation theory with a field and Allen–Feldman sums in our DFT code (96 atoms): 448 s on 16 vCPUs (AMD EPYC)."]}